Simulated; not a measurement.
{"formula": "LaCu3Co4O12", "space_group": "Im-3", "property": "orbital make-up of the electronic states", "method": {"name": "r²SCAN+U (U = 3 eV on Cu and 2.3 eV on Co), with Löwdin's projections of the states", "program": "our DFT code", "known_error": "In our tests on eleven compounds of Cr to Ni, VASP's U, which acts on other orbitals than our DFT code's, gave the d states 1 to 9 points more of the valence edge, in one made the lowest empty state another band's, and moved the d states' centre up by up to 0.4 eV and the anion's p down by up to 0.6 in the five where those were compared, while another choice of orbitals often changes a share by 10 to 60% of itself."}, "notes": ["Our DFT code projects the states on free atoms' orbitals, made orthogonal by Löwdin's method, and our own script averages over energy, so counts and shares are approximate.", "A shell's centre is the mean energy of the middle 80% of its filled states, over all its element's atoms, and its marks are the means around their 10% and 90% points. Its count includes its share of the bonds, so a formally empty shell has one too.", "What a shell has below the lowest energy that is counted, as in the 2s bands of N, O and F, is left out, so its count can be short.", "Energies are from the valence-band top, and states are counted down to −12 eV. A shell may have gaps between its marks, so its centre is a mean and needn't be a level. Weight in a distant band can pull a mark far out, and the centre too.", "The U lowers the filled states of the shell that it acts on and raises the empty ones, so these figures depend on its size.", "The shares of the highest filled and the lowest empty state are means over any states that are degenerate with them. Those within 0.3 eV can differ, since a flatter band nearby can outweigh that state.", "The rest of the states lies in shells that aren't named, such as most elements' outer s, or in no orbital, as between the atoms. Most metals' empty p shells aren't projected on, so their neighbours' counts and shares take in part of that weight.", "The d shell of La is wide enough to take in part of the neighbours' states, so its weight in the filled states can be too high.", "The f shell of La is empty in the free atom, so its count is mixed in from other states, and its weight in the filled states depends much on the projection.", "The remaining notes are on the crystal's structure and ground state.", "In a compound of low-spin Fe, Co or Ni without moments, the gap in r²SCAN+U can be too wide as well as too narrow."], "caution": "The crystal's structure or ground state is in some doubt; see the notes after the results.", "structure": {"cell": {"a": 7.176}, "sites": [["La", "2a", 0, 0, 0], ["Cu", "6b", 0, 0.5, 0.5], ["Co", "8c", 0.25, 0.25, 0.25], ["O", "24g", 0, 0.1767, 0.3108]], "relaxed_in": "r²SCAN+U (U = 3 eV on Cu and 2.3 eV on Co)", "starting_structure": "a calculated one from the Alexandria database"}, "values": {"filled_shells": {"La 5d": {"electrons_per_atom": 1.2, "centre_eV": -3.48, "lower_mark_eV": -6.3, "upper_mark_eV": -0.8}, "La 4f": {"electrons_per_atom": 0.2, "centre_eV": -2.16, "lower_mark_eV": -5.6, "upper_mark_eV": -0.3}, "Cu 3d": {"electrons_per_atom": 9.1, "centre_eV": -3.97, "lower_mark_eV": -5.9, "upper_mark_eV": -2.0}, "Co 3d": {"electrons_per_atom": 7.1, "centre_eV": -2.78, "lower_mark_eV": -5.4, "upper_mark_eV": -0.6}, "O 2p": {"electrons_per_atom": 4.9, "centre_eV": -3.23, "lower_mark_eV": -6.0, "upper_mark_eV": -0.5}}, "shares_within_0.3_eV_of_the_valence_band_top_percent": {"O 2p": 67, "Co 3d": 28, "Cu 3d": 2, "La 5d": 1, "the rest": 2}, "shares_within_0.3_eV_of_the_conduction_band_bottom_percent": {"O 2p": 33, "Cu 3d": 31, "Co 3d": 27, "La 5d": 1, "the rest": 8}, "shares_of_the_highest_filled_state_percent": {"O 2p": 66, "Co 3d": 32, "the rest": 2}, "shares_of_the_lowest_empty_state_percent": {"Co 3d": 33, "Cu 3d": 32, "O 2p": 23, "La 5d": 2, "the rest": 10}}, "ground_state": {"method": "r²SCAN+U", "program": "our DFT code", "energy_above_hull_meV_per_atom": 31, "magnetic_order": "none"}, "notes_on_the_results": {"notes": ["The remaining notes are on the crystal's structure and ground state.", "It has no moments but a trace, of 0.07 μB. Its two spins still fill differently shaped orbitals. That is a mixture of low and high spin, which this method can give near a spin crossover, and which may not be real."]}, "run_times": {"this_property": ["Our DFT code, r²SCAN+U single point with density of states (20 atoms, 6×6×6 k-mesh, 11×11×11 k-mesh for the density of states, spin-polarised): 2.1 min on 16 vCPUs (AMD EPYC)."]}}